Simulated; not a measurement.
{"formula": "YFe2GeSi", "space_group": "I4mm", "property": "orbital make-up of the electronic states", "method": {"name": "r²SCAN, with Löwdin's projections of the states", "program": "our DFT code", "known_error": "In our tests on 61 crystals, our DFT code and VASP agreed within 0.05 eV on a centre and 1 point on a share nine times in ten, but another choice of orbitals often changes a share by 10 to 60% of itself, and typically moves a centre by 0.1 eV, or by 0.3 for an early metal's d and 0.7 for a metal's p."}, "notes": ["Our DFT code projects the states on free atoms' orbitals, made orthogonal by Löwdin's method, and our own script averages over energy, so counts and shares are approximate.", "A shell's centre is the mean energy of the middle 80% of its filled states, over all its element's atoms, and its marks are the means around their 10% and 90% points. Its count includes its share of the bonds, so a formally empty shell has one too.", "Energies are from the Fermi level, and states are counted down to −12 eV, or −17 for Y 4d, Ge 4s, Ge 4p and Si 3p. A shell may have gaps between its marks, so its centre is a mean and needn't be a level. Weight in a distant band can pull a mark far out, and the centre too.", "Densities of states are of both spins, and are converged to about 5%, except beside narrow peaks and in dips. Those at the Fermi level are averaged over about 0.1 eV, so beside a steep edge they take in its tail.", "The rest of the states lies in shells that aren't named, such as most elements' outer s, or in no orbital, as between the atoms. Most metals' empty p shells aren't projected on, so their neighbours' counts and shares take in part of that weight.", "The d shell of Y is wide enough to take in part of the neighbours' states, so its weight in the filled states and at the Fermi level can be too high.", "The remaining notes are on the crystal's structure and ground state.", "r²SCAN puts the magnetic metals Cr, Fe and Co too low in energy beside many of their compounds, so one that has been made can seem unstable, most of all where that element is among its competing phases.", "r²SCAN can give a metal moments that are too large, or that the real one lacks, and can choose the wrong order."], "structure": {"cell": {"a": 3.891, "c": 10.663}, "sites": [["Y", "2a", 0, 0, 0], ["Fe", "4b", 0, 0.5, 0.2426], ["Ge", "2a", 0, 0, 0.3844], ["Si", "2a", 0, 0, 0.6129]], "relaxed_in": "r²SCAN", "starting_structure": "a calculated one from the Open Quantum Materials Database"}, "values": {"filled_shells": {"Y 4d": {"electrons_per_atom": 2.3, "centre_eV": -2.77, "lower_mark_eV": -8.3, "upper_mark_eV": -0.5}, "Fe 3d": {"electrons_per_atom": 6.7, "centre_eV": -2.74, "lower_mark_eV": -4.5, "upper_mark_eV": -0.7}, "Ge 4s": {"electrons_per_atom": 1.3, "centre_eV": -9.42, "lower_mark_eV": -10.8, "upper_mark_eV": -5.0}, "Ge 4p": {"electrons_per_atom": 3.2, "centre_eV": -3.36, "lower_mark_eV": -6.3, "upper_mark_eV": -1.1}, "Si 3p": {"electrons_per_atom": 3.1, "centre_eV": -3.48, "lower_mark_eV": -6.3, "upper_mark_eV": -1.1}}, "states_at_the_fermi_level_per_eV_per_atom": 0.27, "mean_states_per_eV_per_atom_in_ranges_from_the_fermi_level": {"−1.5 to 0 eV": 0.7, "−0.3 to 0 eV": 0.41, "0 to 0.3 eV": 0.25, "0 to 1.5 eV": 0.64}, "shares_at_the_fermi_level_percent": {"Fe 3d": 49, "Y 4d": 22, "Ge 4p": 11, "Si 3p": 10, "Ge 4s": 1, "the rest": 7}, "states_at_the_fermi_level_per_eV_per_atom_of_its_element": {"Y 4d": 0.29, "Fe 3d": 0.33, "Ge 4s": 0.014, "Ge 4p": 0.14, "Si 3p": 0.14}}, "ground_state": {"method": "r²SCAN", "program": "our DFT code", "energy_above_hull_meV_per_atom": 8, "magnetic_order": "ferromagnetic"}, "notes_on_the_results": {"notes": ["Within 1.5 eV of the Fermi level the density of states, per eV and atom and averaged over about 0.1 eV, is highest (1.29) at +1.05 eV. It stays above half of that from +0.78 to +1.38 eV. Within 1.5 eV of the Fermi level it is lowest (0.22) at +0.10 eV."]}, "run_times": {"this_property": ["Our DFT code, r²SCAN single point with density of states (5 atoms, 10×10×10 k-mesh, 18×18×18 k-mesh for the density of states, spin-polarised): 39 s on 16 vCPUs (AMD EPYC)."]}}